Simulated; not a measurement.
{"formula": "Cu3AsS4", "space_group": "I-42m", "property": "core-level shift in X-ray photoemission", "of": {"line": "As 3d", "reference": "arsenic, in space group 166"}, "method": {"name": "r²SCAN without spin–orbit coupling, with a core electron lifted to the Fermi level on one atom in a supercell of 64 atoms, and the valence electrons relaxed (ΔSCF). Our own script subtracts the reference crystal's result", "program": "VASP 6.6.1", "known_error": "In our tests on 43 lines of metals it missed the measured shifts by 0.3 eV on average, and Pd's and Pt's in intermetallics were about 0.6 too high."}, "notes": ["A positive shift is a higher binding energy than the reference's. The initial-state part is from the level's depth in the ground state, and the screening part is positive where the hole is screened less well than in the reference. Satellites, vibrations and surfaces are left out.", "The level's depth is from the crystal's own cell, and the screening part from two runs of the supercell with the same settings, with the hole and without. There the hole's atom is a species of its own, and the others may have softer PAW files.", "The reference was calculated at its measured structure.", "The remaining notes are on the crystal's structure and ground state.", "r²SCAN puts Cu's and Ag's filled d levels too high, so such a compound's gap is typically 0.6 to 1.1 eV too narrow, and can close."], "caution": "Some of these results are doubtful; see the notes after them.", "values": {"binding_energy_from_the_fermi_level_eV": 42.81, "binding_energy_shift_eV": 1.11, "initial_state_part_eV": 1.31, "screening_part_eV": -0.2, "counted_from": "the Fermi level", "reference_counted_from": "the Fermi level"}, "structure": {"cell": {"a": 5.258, "c": 10.481}, "sites": [["Cu", "2a", 0, 0, 0], ["Cu", "4d", 0, 0.5, 0.25], ["As", "2b", 0, 0, 0.5], ["S", "8i", 0.2531, 0.2531, 0.1258]], "relaxed_in": "r²SCAN", "starting_structure": "a calculated one from the Materials Cloud three-dimensional crystals database, as copied in the data set Massive Atomic Diversity"}, "ground_state": {"method": "r²SCAN", "program": "our DFT code", "energy_above_hull_meV_per_atom": 22, "magnetic_order": "none"}, "notes_on_the_results": {"notes": ["In the supercell of the reference, arsenic, the hole raises the Fermi level by 0.2 eV, so these energies may all be too low by up to that much."]}, "run_times": {"this_property": ["VASP, r²SCAN ground state with its core levels, 2 runs: 33 s (2 atoms, 5,488 k-points) and 46 s (8 atoms, 600 k-points) on 16 vCPUs.", "VASP, r²SCAN ΔSCF core-level binding energy from a ground state and a core-hole run, 2 runs: 2.6 min (32 atoms, 28 k-points) and 23 min (64 atoms, 3×3×3 k-mesh) on 16 vCPUs.", "Together these used 7.3 vCPU-hours.", "Its runs, timed or not, include those on its reference."]}}